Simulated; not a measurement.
{"formula": "BaCa4Mg", "space_group": "P4/mmm", "property": "plasma frequency and Fermi velocity", "method": {"name": "r²SCAN", "program": "The DFT code and BoltzTraP2 26.3.1", "known_error": "In our tests on 28 metals, its plasma frequencies missed the measured ones by 13% in the median and were mostly too high, most of all in the magnets Fe and FeSn, at 1.7 and 2.6 times the measured."}, "notes": ["BoltzTraP2 interpolated the bands from 540 irreducible k-points. The sums over the Fermi surface are at 300 K, without spin–orbit coupling. The plasma frequency is Drude's, unscreened. All electrons are taken to have one mean free path λ, which isn't calculated. Correlations that make electrons heavier are left out.", "These are the figures of the magnetic order that is given, and can change much with that order."], "caution": "The crystal's structure or ground state is in some doubt; see the notes after the results.", "structure": {"cell": {"a": 4.017, "c": 15.931}, "sites": [["Ba", "1a", 0, 0, 0], ["Ca", "2g", 0, 0, 0.3783], ["Ca", "2h", 0.5, 0.5, 0.2042], ["Mg", "1d", 0.5, 0.5, 0.5]], "relaxed_in": "r²SCAN", "starting_structure": "a calculated one from the Alexandria database"}, "values": {"plasma_frequency_eV": 2.99, "rms_fermi_velocity_1e5_m_per_s": 4.23, "resistivity_times_mean_free_path_1e-16_ohm_m2": 27.1, "lowest_plasma_frequency_eV": 1.79, "highest_plasma_frequency_eV": 3.43, "resistivity_times_mean_free_path_along_best_axis_1e-16_ohm_m2": 21.2, "resistivity_times_mean_free_path_along_worst_axis_1e-16_ohm_m2": 61.7, "spin_polarisation_of_current_percent": 1}, "ground_state": {"method": "r²SCAN", "program": "dft", "energy_above_hull_meV_per_atom": 29, "magnetic_order": "ferrimagnetic", "kind_of_order_is_decided_in_this_method": false}, "notes_on_the_results": {"notes": ["The plasma frequency is 3.43 eV in the ab plane and 1.79 along c, with a root mean square of 2.99.", "The resistivity times λ is 21.2 × 10⁻¹⁶ Ω m² in the ab plane and 61.7 along c, with a harmonic mean of 27.1.", "The mean plasma frequency is 2.12 eV for the spin of the positive moments and 2.10 eV for the spin of the negative moments, which add in squares. In these sums the two spins have 0.51 and 0.31 states per eV and atom, with root-mean-square velocities of 3.79 and 4.87 × 10⁵ m/s. With one relaxation time, the current's spin polarisation is 1%, in favour of the spin of the positive moments.", "The remaining notes are on the crystal's structure and ground state.", "The magnetic order is undecided, since the lowest states are too close to rank with confidence. DFT often gives a metal weak moments that the real one lacks, so this one's may not be real."]}, "run_times": {"this_property": ["r²SCAN single point with band energies, 7 runs (6 atoms, 324 k-points, spin-polarised): from 22 s (bands at 90 k-points) to 37 s (bands at 320 k-points) on 16 vCPUs (AMD EPYC), summing to 3.4 min.", "BoltzTraP2, band interpolation and Boltzmann transport, 4 runs (6 atoms, 16 bands): from 6 s (40 irreducible k-points) to 10 s (540 irreducible k-points) on 4 vCPUs (AMD EPYC), summing to 29 s.", "Together these used 57 vCPU-minutes."]}}